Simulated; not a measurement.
{"formula": "Mn2FeTaO6", "space_group": "R3", "property": "band gap", "method": {"name": "HSE06, without phonons or spin–orbit coupling, but for the values that name the coupling", "program": "dft", "known_error": "In our tests on 44 magnetic insulators of 3d metals, HSE06 missed the measured gap, mostly an edge of absorption, by 0.7 eV on average, and was usually too wide."}, "notes": ["Whether the gap is direct is judged in the zone of the magnetic cell, which is twice as large as the crystal's primitive cell and folds its bands.", "Excitations within a partly filled d shell can absorb light far below this gap.", "That is with the moments along c, and is only an estimate, since a magnet's band edges may be other states in the two methods.", "The remaining notes are on the crystal's structure and ground state.", "A non-collinear magnetic order, of which none was calculated, may be lower.", "r²SCAN+U can choose the wrong magnetic order, or give one to a crystal that really has none."], "structure": {"cell": {"a": 5.269, "c": 13.924}, "sites": [["Mn", "3a", 0, 0, 0], ["Mn", "3a", 0, 0, 0.4968], ["Fe", "3a", 0, 0, 0.7204], ["Ta", "3a", 0, 0, 0.2172], ["O", "9b", 0.0519, 0.3412, 0.2853], ["O", "9b", 0.0541, 0.7025, 0.7867]], "relaxed_in": "r²SCAN+U (U = 1.7 eV on Mn and 2.5 eV on Fe)", "starting_structure": "a calculated one from the Materials Project"}, "values": {"band_gap_eV": 2.83, "gap_type": "indirect, but nearly direct", "least_direct_gap_eV": 2.84, "band_gap_with_spin_orbit_eV": 2.82, "sizes_of_the_largest_moments_within_atomic_spheres_μB": {"Mn": 4.19, "Fe": 3.99, "O": 0.11}}, "ground_state": {"method": "r²SCAN+U", "program": "dft", "energy_above_hull_meV_per_atom": 29, "band_gap_eV": 1.9, "band_gap_with_spin_orbit_eV": 1.89, "magnetic_order": "antiferromagnetic"}, "notes_on_the_results": {"notes": ["The gap with spin–orbit coupling is HSE06's, less the 0.01 eV that the coupling takes from the gap in r²SCAN+U on this structure."]}, "run_times": {"this_property": ["HSE06 single point with band energies (20 atoms, 32 k-points, bands at 1 k-point, spin-polarised): 44 s on 16 vCPUs (AMD EPYC)."]}}